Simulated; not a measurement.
{"formula": "KB5O6(OH)4·2H2O", "space_group": "Aea2", "property": "orbital make-up of the electronic states", "method": {"name": "r²SCAN+rVV10, with Löwdin's projections of the states", "program": "our DFT code", "known_error": "In our tests on 61 crystals, our DFT code and VASP agreed within 0.05 eV on a centre and 1 point on a share nine times in ten, but another choice of orbitals often changes a share by 10 to 60% of itself, and typically moves a centre by 0.1 eV, or by 0.3 for an early metal's d and 0.7 for a metal's p."}, "notes": ["Our DFT code projects the states on free atoms' orbitals, made orthogonal by Löwdin's method, and our own script averages over energy, so counts and shares are approximate.", "A shell's centre is the mean energy of the middle 80% of its filled states, over all its element's atoms, and its marks are the means around their 10% and 90% points. Its count includes its share of the bonds, so a formally empty shell has one too.", "What a shell has below the lowest energy that is counted, as in the 2s bands of N, O and F, is left out, so its count can be short.", "Energies are from the valence-band top, and states are counted down to −12 eV, or −17 for K 3p. A shell may have gaps between its marks, so its centre is a mean and needn't be a level. Weight in a distant band can pull a mark far out, and the centre too.", "The shares of the highest filled and the lowest empty state are means over any states that are degenerate with them. Those within 0.3 eV can differ, since a flatter band nearby can outweigh that state.", "The remaining notes are on the crystal's structure and ground state.", "The gap in r²SCAN+rVV10 is typically 20 to 30% too narrow, by our tests."], "caution": "Some of these results are doubtful; see the notes after them.", "values": {"filled_shells": {"K 3p": {"electrons_per_atom": 6.0, "centre_eV": -10.11, "lower_mark_eV": -10.2, "upper_mark_eV": -10.1}, "H 1s": {"electrons_per_atom": 0.4, "centre_eV": -6.01, "lower_mark_eV": -7.6, "upper_mark_eV": -3.3}, "B 2p": {"electrons_per_atom": 1.1, "centre_eV": -4.47, "lower_mark_eV": -7.1, "upper_mark_eV": -2.0}, "O 2p": {"electrons_per_atom": 4.9, "centre_eV": -2.77, "lower_mark_eV": -7.0, "upper_mark_eV": -0.5}}, "shares_within_0.3_eV_of_the_valence_band_top_percent": {"O 2p": 98, "B 2p": 1, "the rest": 1}, "shares_within_0.3_eV_of_the_conduction_band_bottom_percent": {"H 1s": 17, "O 2p": 2, "B 2p": 2, "the rest": 79}, "shares_of_the_highest_filled_state_percent": {"O 2p": 98, "B 2p": 1, "the rest": 1}, "shares_of_the_lowest_empty_state_percent": {"H 1s": 16, "O 2p": 1, "B 2p": 1, "the rest": 82}}, "structure": {"cell": {"a": 10.951, "b": 11.071, "c": 8.826}, "sites": [["K", "4a", 0, 0, -0.0017], ["H", "8b", 0.0119, 0.2427, 0.2699], ["H", "8b", 0.0237, 0.3566, 0.1639], ["H", "8b", 0.1609, 0.1721, 0.7295], ["H", "8b", 0.251, 0.3147, 0.1442], ["B", "4a", 0, 0, 0.4025], ["B", "8b", 0.1909, 0.0949, 0.3071], ["B", "8b", 0.2067, 0.4454, 0.9996], ["O", "8b", 0.0145, 0.1736, 0.7571], ["O", "8b", 0.0672, 0.0855, 0.3051], ["O", "8b", 0.0836, 0.4305, 1.0003], ["O", "8b", 0.215, 0.3851, 0.5917], ["O", "8b", 0.2379, 0.0268, 0.9031], ["O", "8b", 0.2486, 0.1742, 0.2135]], "relaxed_in": "r²SCAN+rVV10", "starting_structure": "a calculated one from the Materials Project"}, "ground_state": {"method": "r²SCAN+rVV10", "program": "our DFT code", "energy_above_hull_meV_per_atom": 6, "magnetic_order": "none"}, "notes_on_the_results": {"notes": ["The highest energy at which K 3p holds most of the states is −10.05 eV, and the next band begins 1.80 eV above that.", "The rest of the states lies in shells that aren't named, such as most elements' outer s, or in no orbital, as between the atoms. At the conduction-band bottom it is so large that the named shells are a poor description. Most metals' empty p shells aren't projected on, so their neighbours' counts and shares take in part of that weight.", "The remaining notes are on the crystal's structure and ground state.", "Learned potentials relaxed some other structures of this formula and put them higher, and DFT didn't calculate them, so one may still be lower."]}, "run_times": {"this_property": ["Our DFT code, r²SCAN+rVV10 single point with density of states (52 atoms, 48 k-points, 320-point k-mesh for the density of states): 95 s on 16 vCPUs (AMD EPYC)."]}}